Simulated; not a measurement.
{"compound": "Ta(tBu-amd)2(NtBu)Br", "formula": "C24H51BrN5Ta", "g_per_mol": 670.6, "ligands_with_charges_guessed_from_their_bond_lengths": {"tBu-amd": "CC(C)(C)N=C(C)[N-]C(C)(C)C, bound by 2 N", "NtBu": "CC(C)(C)[N-2], bound by 1 N", "Br": "[Br-], bound by 1 Br"}, "crystal": "The start is a measured structure (at 100 K, Wiedmann et al., 2009, doi:10.1021/ic900454g; COD 4338663). Some of its sites were disordered, and only one of each was kept. As it's used here, it's in P2_1/c and is made of molecules, with 4 C24H51BrN5Ta in a primitive cell.", "method": "Plane-wave PAW DFT in VASP 6.6.1, at 520 eV, without spin–orbit coupling. rev-vdW-DF2 relaxed the crystal, with its cell and in its starting symmetry unless a mode at Γ proved clearly unstable, and the free molecule. r²SCAN-D4, r²SCAN+rVV10 and, in all but the dearest crystals, PBE0-D4 are single points on those structures. The compound is taken to stay this crystal and to evaporate whole: melting, other crystal forms, the loss of a ligand and decomposition weren't calculated, so a value doesn't show that it can be sublimed. Each molecule is in a cube that keeps it over 9 Å from its images, with a dipole correction. The crystal's k-mesh is 2×1×1 for its energies, in a primitive cell of 11.7×15.2×16.3 Å, and repeats over at least 10.5 Å for its relaxation. PBE0's exact exchange is cut off at 7 Å in both phases. No larger or smaller molecule was tried in the vapour. Its vibrations weren't calculated, so it has no vapour pressure, and the crystal's stability is untested.", "known_errors": ["In a check against measurements, rev-vdW-DF2 met our marks for enthalpies and temperatures, but missed our mark for changes between like compounds. They're mostly halides, carbonyls, cyclopentadienyls and β-diketonates, with no amide or alkoxide. Some vibrations, single points and gases' shapes were redone after its first scores.", "On 69 measured crystals the enthalpy's mean error was 13% in rev-vdW-DF2, 13% in r²SCAN-D4, 19% in r²SCAN+rVV10 and 11% in PBE0-D4, with biases of +8%, +3%, +17% and +3%. Part of that is the measurements', as two of one compound differ by 13% on average, in the 39 that have several. In rev-vdW-DF2 the change between 92 like pairs was off by 14 kJ/mol (81% of its mean size), with the right sign in 40 of the 53 changes of 10 kJ/mol or more.", "On 29, the kelvins at which a measured pressure is reached were off by 8%, 12%, 8% and 12%, in that order of methods, and the pressures by a mean 1.0, 1.6, 1.0 and 1.7 powers of ten. For the 16 metal-organics, hypothetical packings included, log10 of the calculated pressure over the measured one averaged +1.2, +1.9, +0.1 and +2.4, and 9 M(acac)3's entropies of sublimation were 12 to 20% too high, which r²SCAN+rVV10's high enthalpies offset.", "Hypothetical packings were off by 24% in 25 enthalpies and 15% in 6 temperatures, in rev-vdW-DF2. The worst temperature, ZrBr4's, was off by -44%.", "A second DFT program, our DFT code, repeated 44 early crystals' static energies on the same structures. It differed by a mean 1.5% in r²SCAN+rVV10, but was always lower in rev-vdW-DF2: by 4 to 7% for compounds with carbon, and by up to 18% for halides.", "In small crystals, 680 eV (six tested) or finer grids (five) moved the static energies by 0.6% at most. Another 3 Å on the least vacuum and the mesh's least repeat (eleven) moved them by up to 0.3%, or 2% in SbI3. A larger cell for the vibrations moved six crystals' entropies by up to 1.6%, and their lowest optical modes by up to 7%, but in 39 whose first cell had forces of over 0.04 eV/Å it moved the entropy by up to 6%, and in 17 of those a low mode by 10 to 58%. ", "For a random 30 early molecules of over 35 atoms, a longer search of the gas's shapes, from another seed, gained at most 0.6 kJ/mol (0.3% of the static energy). "], "spin": {"net_unpaired_electrons": "0", "about": "No other spin of the crystal's own molecule was calculated."}, "sublimation": [{"change": "Ta(tBu-amd)2(NtBu)Br, crystal → Ta(tBu-amd)2(NtBu)Br, gas", "static_energy_kJ_per_mol": {"rev-vdW-DF2": 149.6, "r²SCAN-D4": 127.5, "r²SCAN+rVV10": 153.3, "PBE0-D4": 120.8, "range": "32.5 kJ/mol, 24% of their mean size"}, "enthalpy_at_298_K_kJ_per_mol_guessed_as_2RT_less": {"rev-vdW-DF2": 144.6, "r²SCAN-D4": 122.6, "r²SCAN+rVV10": 148.3, "PBE0-D4": 115.8, "range": "32.5 kJ/mol, 24% of their mean size"}}], "parts_of_the_first_static_energy_kJ_per_mol": {"parting_the_rigid_molecules_in_rev-vdW-DF2": 154.1, "their_relaxing_in_the_gas_in_rev-vdW-DF2": -4.6, "the_D4_term_of_r²SCAN-D4": 88.2, "the_D4_term_of_PBE0-D4": 133.2}, "in_rev-vdW-DF2": {"mean_bonds_Å": {"measured": {"Ta–Br": 2.565, "Ta–N": 2.118}, "relaxed_crystal": {"Ta–Br": 2.595, "Ta–N": 2.139}, "gas": {"Ta–Br": 2.558, "Ta–N": 2.146}}, "crystal": {"density_g_per_cm3": 1.542, "short_contacts_between_molecules_Å": {"C···H": 2.75, "Br···H": 2.84, "H···H": 2.25}, "space_group": "P2_1/c", "hall_symbol": "-P 2ybc", "cell_Å_and_degrees": [11.733, 16.305, 18.302, 90.0, 124.395, 90.0], "fractional_sites": "Ta 0.2756 0.7647 0.0582; Br 0.3271 0.6445 0.1658; N 0.3384 0.8464 0.1378; N 0.4498 0.7540 0.0432; N 0.2680 0.8307 0.9513; N 0.1460 0.6631 0.9475; N 0.0603 0.7556 0.9943; C 0.5378 0.9353 0.2121; C 0.3134 0.9842 0.1824; C 0.4463 0.8723 0.2946; C 0.6915 0.8052 0.1157; C 0.6332 0.6603 0.0559; C 0.6324 0.6978 0.1857; C 0.0835 0.9283 0.9058; C 0.0787 0.8403 0.7923; C 0.2477 0.9578 0.8655; C 0.1037 0.5123 0.9232; C 0.3103 0.5777 0.9442; C 0.0858 0.6040 0.8034; C 0.8192 0.8109 0.9369; C 0.9460 0.7127 0.0669; C 0.0263 0.8555 0.0804; C 0.4465 0.8186 0.9163; C 0.8894 0.6586 0.8725; C 0.4063 0.9085 0.2053; C 0.5980 0.7303 0.0967; C 0.1730 0.8877 0.8792; C 0.1561 0.5904 0.9034; C 0.9619 0.7825 0.0169; C 0.3889 0.8018 0.9706; C 0.0334 0.6901 0.9382; H 0.6073 0.8825 0.2303; H 0.5927 0.9837 0.2624; H 0.5106 0.9590 0.1477; H 0.2227 0.9698 0.1835; H 0.2769 0.0070 0.1159; H 0.3722 0.0336 0.2305; H 0.3536 0.8523 0.2911; H 0.5013 0.9184 0.3479; H 0.5136 0.8184 0.3115; H 0.6885 0.8253 0.0573; H 0.7996 0.7894 0.1677; H 0.6606 0.8571 0.1392; H 0.5738 0.6050 0.0476; H 0.7437 0.6454 0.1015; H 0.6147 0.6755 0.9914; H 0.6073 0.7432 0.2190; H 0.7433 0.6825 0.2289; H 0.5728 0.6421 0.1760; H 0.0279 0.8817 0.9174; H 0.0078 0.9697 0.8529; H 0.1482 0.9642 0.9671; H 0.1387 0.8091 0.7712; H 0.0058 0.8825 0.7388; H 0.0191 0.7936 0.8008; H 0.3311 0.9835 0.9300; H 0.2910 0.9394 0.8282; H 0.1730 0.0073 0.8278; H 0.1547 0.5069 0.9953; H 0.1318 0.4582 0.9005; H 0.9914 0.5102 0.8912; H 0.3540 0.6321 0.9334; H 0.3260 0.5242 0.9140; H 0.3662 0.5675 0.0161; H 0.9734 0.6127 0.7664; H 0.1053 0.5507 0.7748; H 0.1298 0.6586 0.7925; H 0.8290 0.8506 0.8921; H 0.7680 0.8472 0.9614; H 0.7494 0.7600 0.8982; H 0.8871 0.6604 0.0240; H 0.8915 0.7353 0.0959; H 0.0486 0.6903 0.1206; H 0.9563 0.8752 0.0992; H 0.0429 0.9078 0.0494; H 0.1264 0.8386 0.1405; H 0.3648 0.8157 0.8451; H 0.5254 0.7735 0.9302; H 0.4934 0.8800 0.9300; H 0.8882 0.6087 0.8324; H 0.8253 0.7086 0.8278; H 0.8399 0.6363 0.9049"}, "gas": {"Ta(tBu-amd)2(NtBu)Br": {"search": "The learned potential OrbMol-v2 relaxed 40 shaken starts, with any groups turned, and no other isomer tried. DFT relaxed the shape that it has in the crystal's start, and the potential's lowest. They ended within 0.3 kJ/mol.", "ligand_atoms_at_bonding_distance": "Ta has 1 Br and 5 N", "dipole_D": 4.8, "structure_Å": "Ta -0.090 -0.203 0.233; Br -2.530 -0.820 -0.220; N 0.256 -1.344 1.576; N 0.884 -1.275 -1.448; N 1.977 0.297 -0.335; N -0.587 1.688 -1.154; N -0.544 1.683 1.082; C 1.277 -1.840 3.765; C -0.858 -2.953 3.010; C 1.334 -3.492 1.896; C 1.952 -3.471 -1.975; C 0.524 -2.339 -3.728; C -0.506 -3.270 -1.687; C 2.754 1.519 1.603; C 3.042 2.517 -0.669; C 4.451 0.555 0.095; C -2.336 2.539 -2.710; C -0.661 0.869 -3.419; C 0.117 3.189 -3.051; C -2.548 2.196 2.446; C -0.574 1.097 3.457; C -0.407 3.493 2.888; C 3.150 -0.621 -2.362; C -1.038 3.897 -0.058; C 0.495 -2.378 2.552; C 0.740 -2.545 -2.214; C 3.049 1.202 0.129; C -0.862 2.111 -2.544; C -1.007 2.144 2.427; C 2.012 -0.548 -1.372; C -0.746 2.416 -0.078; H 2.221 -1.376 3.437; H 1.519 -2.665 4.454; H 0.696 -1.092 4.320; H -1.426 -3.327 2.145; H -1.464 -2.175 3.500; H -0.709 -3.779 3.723; H 0.792 -3.940 1.051; H 1.561 -4.286 2.625; H 2.284 -3.077 1.521; H 2.860 -3.132 -2.491; H 1.723 -4.481 -2.349; H 2.168 -3.545 -0.899; H -0.410 -1.794 -3.917; H 0.445 -3.324 -4.216; H 1.341 -1.794 -4.221; H -0.451 -3.414 -0.599; H -0.589 -4.257 -2.170; H -1.418 -2.699 -1.902; H 1.761 1.971 1.704; H 3.509 2.216 1.998; H 2.774 0.596 2.204; H 3.240 2.346 -1.739; H 3.815 3.204 -0.287; H 2.062 3.009 -0.580; H 4.895 0.522 -0.906; H 5.130 1.144 0.731; H 4.410 -0.468 0.502; H -2.990 1.741 -2.328; H -2.559 2.692 -3.778; H -2.588 3.469 -2.184; H 0.378 0.518 -3.361; H -0.898 1.098 -4.470; H -1.317 0.057 -3.074; H 0.052 4.140 -2.506; H -0.087 3.399 -4.113; H 1.151 2.822 -2.970; H -2.959 2.924 1.732; H -2.901 2.475 3.451; H -2.958 1.207 2.190; H -0.987 0.113 3.206; H -0.937 1.393 4.454; H 0.521 1.011 3.494; H -0.554 3.592 3.974; H -0.875 4.367 2.421; H 0.677 3.532 2.696; H 3.522 0.388 -2.580; H 2.823 -1.075 -3.301; H 3.990 -1.212 -1.971; H -0.164 4.431 0.344; H -1.896 4.140 0.581; H -1.239 4.281 -1.058"}}}, "run_times": ["r²SCAN single point on a molecule, to choose its spin, in VASP (82 atoms): 77 s on 32 vCPUs (AMD EPYC).", "rev-vdW-DF2 relaxation of a crystal and its cell in VASP (328 atoms): 4,896 s on 32 vCPUs (AMD EPYC).", "single points on a crystal, up to r²SCAN+rVV10, in VASP (328 atoms): 1,645 s on 32 vCPUs (AMD EPYC).", "single points on a crystal, up to PBE0, in VASP (328 atoms): 4,233 s on 32 vCPUs (AMD EPYC).", "rev-vdW-DF2 single point on a molecule in its crystal's shape, in VASP (82 atoms): 158 s on 32 vCPUs (Intel Xeon).", "a search of a molecule's shapes, with the learned potential OrbMol-v2 (82 atoms): 306 s on 8 vCPUs (Intel Xeon).", "rev-vdW-DF2 relaxation of a molecule in VASP, 2 runs (82 atoms): 1,066 to 1,702 s each on 32 vCPUs (AMD EPYC).", "single points on a molecule, up to r²SCAN+rVV10, in VASP (82 atoms): 476 s on 32 vCPUs (AMD EPYC).", "single points on a molecule, up to PBE0, in VASP (82 atoms): 1,515 s on 32 vCPUs (AMD EPYC)."]}